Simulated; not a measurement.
{"formula": "Sr3P2O2S6", "space_group": "P-3m1", "property": "orbital make-up of the electronic states", "method": {"name": "r²SCAN, with Löwdin's projections of the states", "program": "our DFT code", "known_error": "In our tests on 61 crystals, our DFT code and VASP agreed within 0.05 eV on a centre and 1 point on a share nine times in ten, but another choice of orbitals often changes a share by 10 to 60% of itself, and typically moves a centre by 0.1 eV, or by 0.3 for an early metal's d and 0.7 for a metal's p."}, "notes": ["Our DFT code projects the states on free atoms' orbitals, made orthogonal by Löwdin's method, and our own script averages over energy, so counts and shares are approximate.", "A shell's centre is the mean energy of the middle 80% of its filled states, over all its element's atoms, and its marks are the means around their 10% and 90% points. Its count includes its share of the bonds, so a formally empty shell has one too.", "What a shell has below the lowest energy that is counted, as in the 2s bands of N, O and F, is left out, so its count can be short.", "Energies are from the valence-band top, and states are counted down to −12 eV. A shell may have gaps between its marks, so its centre is a mean and needn't be a level. Weight in a distant band can pull a mark far out, and the centre too.", "The shares of the highest filled and the lowest empty state are means over any states that are degenerate with them. Those within 0.3 eV can differ, since a flatter band nearby can outweigh that state.", "The empty d shell of Sr is projected on for the shares, and not for the counts.", "The d shell of Sr is wide enough to take in part of the neighbours' states, so its weight in the filled states can be too high.", "The remaining notes are on the crystal's structure and ground state.", "The gap in r²SCAN is typically 20 to 30% too narrow, by our tests."], "caution": "Some of these results are doubtful; see the notes after them.", "structure": {"cell": {"a": 6.761, "c": 7.428}, "sites": [["Sr", "1a", 0, 0, 0], ["Sr", "2d", "1/3", "2/3", 0.3471], ["P", "2d", "1/3", "2/3", 0.8215], ["O", "2d", "1/3", "2/3", 0.0251], ["S", "6i", 0.1741, 0.8259, 0.7077]], "relaxed_in": "r²SCAN", "starting_structure": "a calculated one, made by putting other elements into a structure from the Materials Project or the Crystallography Open Database and relaxing it with the learned potential PET-OMat"}, "values": {"filled_shells": {"P 3p": {"electrons_per_atom": 1.5, "centre_eV": -5.33, "lower_mark_eV": -5.9, "upper_mark_eV": -4.1}, "O 2p": {"electrons_per_atom": 5.0, "centre_eV": -3.98, "lower_mark_eV": -6.7, "upper_mark_eV": -1.8}, "S 3p": {"electrons_per_atom": 4.8, "centre_eV": -2.3, "lower_mark_eV": -5.3, "upper_mark_eV": -0.8}}, "shares_within_0.3_eV_of_the_valence_band_top_percent": {"S 3p": 96, "Sr 4d": 2, "the rest": 1}, "shares_within_0.3_eV_of_the_conduction_band_bottom_percent": {"Sr 4d": 28, "S 3p": 23, "P 3p": 9, "O 2p": 1, "the rest": 40}, "shares_of_the_highest_filled_state_percent": {"S 3p": 99, "the rest": 1}, "shares_of_the_lowest_empty_state_percent": {"Sr 4d": 30, "S 3p": 21, "P 3p": 8, "O 2p": 1, "the rest": 39}}, "ground_state": {"method": "r²SCAN", "program": "our DFT code", "energy_above_hull_meV_per_atom": 53, "magnetic_order": "none"}, "notes_on_the_results": {"notes": ["The rest of the states lies in shells that aren't named, such as most elements' outer s, or in no orbital, as between the atoms. At the conduction-band bottom it is so large that the named shells are a poor description. Most metals' empty p shells aren't projected on, so their neighbours' counts and shares take in part of that weight."]}, "run_times": {"this_property": ["Our DFT code, r²SCAN single point with density of states, 2 runs (13 atoms, 100 k-points, 800-point k-mesh for the density of states): 15 s each on 16 vCPUs (AMD EPYC).", "Of these, the runs added for the analysis of the shells (methods run: r²SCAN) used 4.0 vCPU-minutes.", "Of these, the runs added for the analysis of the band edges (methods run: r²SCAN) used 4.0 vCPU-minutes.", "A calculation may also rest on runs that weren't added for it."]}}